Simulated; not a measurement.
{"formula": "BiInTe", "space_group": "Pnma", "property": "refractive index and optical absorption", "method": {"name": "r²SCAN+rVV10 by independent particles, moved to HSE06's gap, without excitons, local fields, phonons or spin–orbit coupling", "program": "dft", "known_error": "In our test on PbTe, whose gap spin–orbit coupling nearly closes, this method falsely made it a solar cell of 28% efficiency."}, "notes": ["If p, d or f levels of Bi and Te form a band edge, spin–orbit coupling mixes them, which can brighten a weak or forbidden transition, though not one that parity forbids, and can shrink the spread between polarisations.", "The onsets share the error of HSE06's gap. In our tests on 56 compounds of Tl, Pb or Bi, HSE06 without spin–orbit coupling missed the measured gap by 0.5 eV on average, and was usually too wide.", "The remaining notes are on the crystal's structure and ground state.", "The ground state's two gaps alone don't show whether spin–orbit coupling has inverted the bands.", "Without spin–orbit coupling, the gap in r²SCAN+rVV10 of a compound of Pb, Bi or Po can be far wider than the real one, as it is in PbTe and Bi₂Te₃.", "With spin–orbit coupling a gap in r²SCAN+rVV10 is usually too narrow, unless the bands are inverted, so it needn't be nearer the real one than the gap without."], "caution": "Some of these results are doubtful; see the notes after them.", "structure": {"cell": {"a": 17.417, "b": 4.414, "c": 5.393}, "sites": [["Bi", "4c", 0.0322, 0.25, 0.1655], ["In", "4c", 0.1699, 0.25, 0.8651], ["Te", "4c", 0.3261, 0.25, 0.0216]], "relaxed_in": "r²SCAN+rVV10", "starting_structure": "a calculated one from the Open Quantum Materials Database"}, "values": {"refractive_index_at_long_wavelengths": 3.8, "electronic_permittivity": 14.5, "refractive_index_at_589_nm": 5.03, "refractive_index_at_589_nm_by_polarisation": {"along a": 5.26, "along b": 5.51, "along c": 4.26}, "birefringence_at_long_wavelengths": 0.393, "birefringence_at_589_nm": 1.254, "abbe_number": null, "onset_of_direct_absorption_at_1_per_μm_eV": 1.04, "onset_above_band_gap_eV": 0.08, "onset_of_direct_absorption_at_10_per_μm_eV": 1.7, "direct_absorption_at_589_nm_per_μm": 26, "efficiency_of_an_ideal_solar_cell_0.5_μm_thick_by_direct_absorption_percent": 28.3}, "ground_state": {"method": "r²SCAN+rVV10", "program": "dft", "energy_above_hull_meV_per_atom": 0, "magnetic_order": "none"}, "notes_on_the_results": {"notes": ["Spin–orbit coupling takes much of HSE06's gap, so this spectrum, which lacks it, may be far from the real one.", "Every transition is moved up by 0.18 eV, which makes the least direct gap 0.97 eV, as in HSE06. That is also its band gap, to within 0.02 eV.", "The transition across r²SCAN+rVV10's least direct gap, at Γ, is forbidden or nearly so: its Kane energy 2|p|²/m is under 0.01 eV. The first transition at that point whose mean Kane energy is 1 eV or more lies 0.69 eV higher.", "Some polarisation reaches 1 per μm at 0.99 eV, and at 1.43 eV all of them do, a spread of 0.44 eV. By axis, it is first reached at 0.99 eV along a, 1.43 eV along b and 1.22 eV along c.", "Up to 8 eV, the mean ε₂, smoothed, has a peak of 23 at 2.8 eV.", "Light of 589 nm lies above the direct gap, so the index there is the real part of a complex one, which we haven't tested and which can change fast with the wavelength. The mean index doesn't rise from 656 nm to 486, where it is 4.72 and 4.58, so it has no Abbe number.", "Sunlight (AM1.5G) offers 50.4 mA/cm² above the band gap of 0.96 eV, of which a film 500 nm thick on a mirror, with no reflection at its front, absorbs 45.8. With only the radiative loss of a perfect absorber with that gap, a film's efficiency would be 28.3%.", "Spin–orbit coupling, which is left out, narrows the least direct gap by 0.60 eV, and may move the onsets by as much. A solar cell's efficiency could be far from this one.", "Spin–orbit coupling may invert these bands, which would make this spectrum's edge false."]}, "run_times": {"this_property": ["HSE06 single point with band energies (12 atoms, 36 k-points, bands at 4 k-points): 30 s on 32 vCPUs (AMD EPYC).", "r²SCAN+rVV10 single point with independent-particle optics, 2 runs (12 atoms, 100 k-points): 34 s (1 k-point for the optics, 21 empty bands) and 10 min (71 empty bands) on 4 vCPUs (AMD EPYC).", "Together these used 59 vCPU-minutes."]}}